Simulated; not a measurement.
{"formula": "GdCuO2", "space_group": "P6_3/mmc", "property": "lattice thermal conductivity", "of": {"temperature_K": 300}, "method": {"name": "the phonons' Boltzmann equation with three-phonon, four-phonon and isotope scattering but none by spins, and wave-like tunnelling between branches, on forces from r²SCAN", "program": "The DFT code, phono3py 4.13 and FourPhonon 1.3, with our own scripts for the force constants", "known_error": "In our test of r²SCAN near 300 K on 44 crystals that are bonded in three dimensions, it lay typically 13% above single crystals' measured values and 50% above polycrystals', and one in ten was off by a factor of 2. None of those was a metal or a magnet, or held hydrogen."}, "notes": ["The crystal is taken as perfectly ordered, and any mixing of its elements on one kind of site, as in a solid solution, would usually lower the conductivity, and greatly if their masses differ widely.", "The conductivity is a mean over directions, for the perfect lattice as it is at 0 K, whether or not that survives to this temperature.", "The force constants were fitted to the forces in 20 randomly displaced supercells, with Born charges found by perturbation theory with PBEsol, on the crystal as relaxed in that.", "The strongest bonds set the cubic forces' share, which says little of a loosely held atom.", "The carriers' medians are weighted by the heat that each mode carries, and that of the free path needn't be the product of the other two. These medians follow whichever modes still carry the heat, so more scattering can raise them.", "Branches are counted from the lowest at each wavevector.", "The phonons' mesh has 1,445 wavevectors, and a listed mode's share of the heat is that of all its equivalent wavevectors together. The modes nearest Γ also stand for the longer waves that the mesh misses, so their shares, and those of the lowest frequencies, depend on the mesh. The four-phonon rates are sampled at random, so the lifetime and share of a mode that is scattered mostly that way can be far off.", "Tunnelling between branches is in the conductivity, and is left out of the shares of the heat and of the medians.", "The grains' walls are taken to scatter every phonon. The values by axis within one grain have the bulk crystal's tunnelling.", "The heat capacity and the diffusivity too are the vibrations' alone.", "Wavevectors q are in the reciprocal axes of the conventional cell.", "The remaining notes are on the crystal's structure and ground state.", "r²SCAN binds monovalent Cu in oxides too weakly against divalent Cu and the metal, by about 0.1 eV for each Cu atom in our test against measurement. So it makes Cu₂O unstable against CuO and Cu, though the real one is stable.", "The gap in r²SCAN is typically 20 to 30% too narrow, by our tests.", "r²SCAN can choose the wrong magnetic order, or give one to a crystal that really has none."], "caution": "Some of these results are doubtful; see the notes after them.", "values": {"conductivity_W_per_m_K": 16, "conductivity_by_axis_W_per_m_K": {"a": 16, "b": 16, "c": 18}, "isotopically_pure_conductivity_W_per_m_K": 17, "conductivity_in_100_nm_grains_W_per_m_K": 7.2, "conductivity_by_axis_within_one_100_nm_grain_W_per_m_K": {"a": 7.0, "b": 7.0, "c": 7.5}, "frequency_below_which_heat_is_carried_in_100_nm_grains_cm-1": {"50%": 62, "90%": 154}, "percent_of_heat_by_the_lowest_three_branches_in_100_nm_grains": 52, "lattice_thermal_diffusivity_mm2_per_s": 7.6, "isochoric_heat_capacity_MJ_per_m3_K": 2.14, "heat_carriers": {"median_free_path_nm": 140, "median_speed_km_per_s": 2.8, "median_lifetime_ps": 44, "percent_of_heat_capacity_that_carries_half_the_heat": 0.87}, "frequency_below_which_heat_is_carried_cm-1": {"50%": 43, "90%": 111}, "percent_of_heat_by_frequency_cm-1": {"0 to 20": 14, "20 to 40": 32, "40 to 60": 24, "60 to 80": 15, "80 to 100": 4, "100 to 120": 3, "120 to 140": 3, "140 to 160": 2, "over 160": 4}, "percent_of_heat_by_branch": {"1": 24, "2": 27, "3": 13, "4": 11, "5": 13, "6": 1, "7 to 24": 11}, "modes_that_carry_the_most_heat": [{"branch": 2, "at": "q = (1/17, 0, 1/5)", "equivalent_wavevectors": 12, "frequency_cm-1": 26, "speed_km_per_s": 3.0, "lifetime_ps": 210, "percent_of_heat": 5.0}, {"branch": 1, "at": "q = (1/17, 0, 1/5)", "equivalent_wavevectors": 12, "frequency_cm-1": 20, "speed_km_per_s": 2.7, "lifetime_ps": 260, "percent_of_heat": 4.8}, {"branch": 2, "at": "q = (1/17, 0, 0)", "equivalent_wavevectors": 6, "frequency_cm-1": 18, "speed_km_per_s": 2.8, "lifetime_ps": 370, "percent_of_heat": 4.4}, {"branch": 5, "at": "q = (1/17, 0, 1/5)", "equivalent_wavevectors": 12, "frequency_cm-1": 43, "speed_km_per_s": 4.9, "lifetime_ps": 68, "percent_of_heat": 4.3}, {"branch": 2, "at": "q = (1/17, 1/17, 1/5)", "equivalent_wavevectors": 12, "frequency_cm-1": 33, "speed_km_per_s": 3.8, "lifetime_ps": 130, "percent_of_heat": 4.1}, {"branch": 5, "at": "q = (0, 0, 1/5)", "equivalent_wavevectors": 2, "frequency_cm-1": 37, "speed_km_per_s": 6.2, "lifetime_ps": 180, "percent_of_heat": 3.5}, {"branch": 3, "at": "q = (1/17, 0, 0)", "equivalent_wavevectors": 6, "frequency_cm-1": 33, "speed_km_per_s": 5.0, "lifetime_ps": 86, "percent_of_heat": 3.2}, {"branch": 1, "at": "q = (2/17, 0, 1/5)", "equivalent_wavevectors": 12, "frequency_cm-1": 34, "speed_km_per_s": 3.9, "lifetime_ps": 85, "percent_of_heat": 2.6}], "heat_capacity_weighted_anharmonic_linewidth_percent_of_frequency": 2.5, "cubic_forces_at_classical_thermal_displacements_percent_of_harmonic": 20, "four_phonon_percent_of_heat_carrying_phonons_scattering": 16, "tunnelling_percent_of_conductivity": 1}, "structure": {"cell": {"a": 3.612, "c": 11.329}, "sites": [["Gd", "2a", 0, 0, 0], ["Cu", "2c", "1/3", "2/3", 0.25], ["O", "4f", "1/3", "2/3", 0.0908]], "relaxed_in": "r²SCAN", "starting_structure": "a calculated one from the Open Quantum Materials Database"}, "ground_state": {"method": "r²SCAN", "program": "dft", "energy_above_hull_meV_per_atom": 21, "magnetic_order": "antiferromagnetic"}, "notes_on_the_results": {"notes": ["The forces are those of the antiferromagnetic state that was calculated, at 0 K. Its spins then have less symmetry than the crystal, so the fit averages the force constants over their domains, and misses the harmonic forces by 1.1%. Heat that the spins carry is left out, and so is their scattering of phonons. That scattering would lower the lattice's part, above all where the spins are disordered. In our test at 300 K, MnF₂, MnO and MnTe, and NiO and Fe₂O₃ with a U, came out at 0.7 to 1.4 times their measured conductivities, but Cr₂O₃ at 3.4 times.", "The conductivity would be 21% higher without four-phonon scattering, and unchanged in the relaxation-time approximation.", "Our own correction for the longest sound waves, which phono3py's mesh samples poorly, gives 12% of the conductivity.", "By the fitted force constants, the lowest optical mode at Γ is 30 cm⁻¹, moving the atoms mostly perpendicular to c, with 84% of its kinetic energy on Gd and 16% on O; and the lowest mode of the waves that double the cell, at A, is 19 cm⁻¹, moving the atoms mostly perpendicular to c, with 72% of its kinetic energy on Gd, 14% on Cu and 14% on O. Under 40 cm⁻¹ the fit can be off by tens of cm⁻¹, and can hide a weak instability.", "A separate calculation of its harmonic spectrum, by frozen waves, found no imaginary mode at its own wavevectors."]}, "run_times": {"this_property": ["Drawing of randomly displaced supercells: 1 s on 4 vCPUs (AMD EPYC).", "r²SCAN single point, 24 runs (spin-polarised): from 31 s (96 atoms, 2 k-points) to 4.4 min (160 atoms, 6 k-points) on 16 vCPUs (AMD EPYC), summing to 40 min.", "PBEsol single point (32 atoms, 16 k-points, spin-polarised): 37 s on 4 vCPUs (AMD EPYC).", "PBEsol single point (32 atoms, 72 k-points, spin-polarised): 29 s on 16 vCPUs (AMD EPYC).", "PBEsol relaxation (32 atoms, 16 k-points, spin-polarised, 5 steps): 21 s on 16 vCPUs (AMD EPYC).", "PBEsol single point with band energies, 3 runs (32 atoms, 72 k-points, spin-polarised): from 37 s (bands at 6 k-points) to 75 s (bands at 60 k-points) on 16 vCPUs (AMD EPYC), summing to 2.7 min.", "PBEsol DFPT permittivity and Born charges with their ground state (32 atoms, 36 k-points, 144-point k-mesh for the field's response in a reduced basis, spin-polarised): 13 min on 16 vCPUs (AMD EPYC).", "phono3py and FourPhonon, phonon Boltzmann transport with three-phonon scattering and randomly sampled four-phonon processes, after a fit of force constants to given forces (8 atoms, 1,445 three-phonon q-points): 2.3 min on 16 vCPUs (AMD EPYC).", "Together these used 16 vCPU-hours."]}}